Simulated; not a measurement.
{"series": "Binding of HO₂⁻, to give M(II) with 2 × peroxide, at a net charge of 0", "what_changes": "the element M", "about": "These values are gathered from the members' own records, and the series may have further members that aren't given here. A pair of members is compared in the methods that have both. The methods disagree on it if two put it in opposite orders, each by more than any stated margin, and it's otherwise too close to tell if one is within that margin. Signs are counted likewise. A percentage is null where the mean size is within the margin. Agreement between methods doesn't show that they're right.", "quantities": [{"quantity": "log₁₀ K of binding, with 12 outer waters", "methods_and_checks": ["Single points in def2-TZVPD and SMD water, with any CCSD(T) in a local approximation (DLPNO) and near its basis limit, on B3LYP-D4's structures and vibrations of the lowest forms that a learned potential proposed, at 25 °C. Any CCSD(T) has ωB97M-V's outer waters. All methods share their arrangements, which scatter by about 6 kJ/mol a solute, so small differences between members may be chance. Against 553 binding constants that were measured, or follow from measured constants, ωB97M-V's values with 12 outer waters were 2.5 powers of ten off on average (50% of their mean size), with a mean error of +1.8. The other methods' average misses were: PBE0-D3(BJ) 3.3, r²SCAN-D4 2.9, CCSD(T) 2.5 (on 131). Between like-charged cases that differ only in the ion or the ligand, the 2741 changes were off by 67% of their measured mean size, and 92% of the 1754 of a power of ten or more had the right sign. Within one oxidation state, the 2708 changes were off by 67% of their measured mean size, and 92% of the 1736 of a power of ten or more had the right sign. The check of ωB97M-V, whose marks were 2 powers of ten, 50% and 85%, was missed."], "members": [{"member": "Mn", "note": "[Mn(HO₂)(H₂O)₅]⁺ + HO₂⁻ ⇌ [Mn(HO₂)₂(H₂O)₄] + H₂O.", "ωB97M-V": 0.1, "PBE0-D3(BJ)": 0.3, "r²SCAN-D4": -0.1}, {"member": "Co", "note": "[Co(HO₂)(H₂O)₅]⁺ + HO₂⁻ ⇌ [Co(HO₂)₂(H₂O)₃] + 2 H₂O.", "ωB97M-V": -0.2, "PBE0-D3(BJ)": 1.7, "r²SCAN-D4": 1.9}, {"member": "Ni", "note": "[Ni(HO₂)(H₂O)₅]⁺ + HO₂⁻ ⇌ [Ni(HO₂)₂(H₂O)₄] + H₂O.", "ωB97M-V": 2.2, "PBE0-D3(BJ)": 2.7, "r²SCAN-D4": 2.5}, {"member": "Cu", "note": "[Cu(HO₂)(H₂O)₄]⁺ + HO₂⁻ ⇌ [Cu(HO₂)₂(H₂O)₃] + H₂O.", "ωB97M-V": 4.5, "PBE0-D3(BJ)": 3.6, "r²SCAN-D4": 4.3}, {"member": "Zn", "note": "[Zn(HO₂)(H₂O)₅]⁺ + HO₂⁻ ⇌ [Zn(HO₂)₂(H₂O)₃] + 2 H₂O.", "ωB97M-V": 2.0, "PBE0-D3(BJ)": 2.7, "r²SCAN-D4": 1.7, "CCSD(T)": 4.0}, {"member": "Cd", "note": "[Cd(HO₂)(H₂O)₅]⁺ + HO₂⁻ ⇌ [Cd(HO₂)₂(H₂O)₅]. Its record lists a doubt.", "ωB97M-V": 1.6, "PBE0-D3(BJ)": -0.6, "r²SCAN-D4": 1.0}, {"member": "Pb", "note": "[Pb(HO₂)(H₂O)₅]⁺ + HO₂⁻ ⇌ [Pb(HO₂)(H₂O₂)(OH)(H₂O)] + 3 H₂O.", "ωB97M-V": 1.3, "PBE0-D3(BJ)": 3.2, "r²SCAN-D4": 1.3}], "agreement": {"margin": 0.5, "all methods": {"on_each_member's_sign": {"agree": 4, "disagree": 1, "too_close_to_tell": 2}, "on_each_pair's_order": {"agree": 10, "disagree": 3, "too_close_to_tell": 8}}, "PBE0-D3(BJ) against ωB97M-V": {"on_each_member's_sign": {"agree": 4, "disagree": 1, "too_close_to_tell": 2}, "on_each_pair's_order": {"agree": 12, "disagree": 2, "too_close_to_tell": 7}, "mean_difference": 0.3, "mean_absolute_difference_as_percent_of_the_mean_size": 69.7, "mean_absolute_difference_in_changes_between_members_as_percent_of_their_mean_size": 96.8}, "r²SCAN-D4 against ωB97M-V": {"on_each_member's_sign": {"agree": 5, "disagree": 0, "too_close_to_tell": 2}, "on_each_pair's_order": {"agree": 13, "disagree": 2, "too_close_to_tell": 6}, "mean_difference": 0.157, "mean_absolute_difference_as_percent_of_the_mean_size": 31.1, "mean_absolute_difference_in_changes_between_members_as_percent_of_their_mean_size": 50.0}}}, {"quantity": "log₁₀ K of binding, with no outer waters", "methods_and_checks": ["Single points in def2-TZVPD and SMD water, with any CCSD(T) in a local approximation (DLPNO) and near its basis limit, on B3LYP-D4's structures and vibrations of the lowest forms that a learned potential proposed, at 25 °C. Each species' form was chosen by ωB97M-V, allowing for outer waters, and so needn't be its lowest without them, or in another method. Against 553 binding constants that were measured, or follow from measured constants, ωB97M-V's values with no outer waters were 9.3 powers of ten off on average (185% of their mean size), with a mean error of +9.3. The other methods' average misses were: PBE0-D3(BJ) 10.0, r²SCAN-D4 10.1, LC-ωPBE-D3(BJ) 10.4, CCSD(T) 9.1 (on 188). Between like-charged cases that differ only in the ion or the ligand, the 2741 changes were off by 121% of their measured mean size, and 93% of the 1754 of a power of ten or more had the right sign. Within one oxidation state, the 2708 changes were off by 120% of their measured mean size, and 93% of the 1736 of a power of ten or more had the right sign. The check of ωB97M-V, whose marks were 2 powers of ten, 50% and 85%, was missed."], "members": [{"member": "Mn", "note": "[Mn(HO₂)(H₂O)₅]⁺ + HO₂⁻ ⇌ [Mn(HO₂)₂(H₂O)₄] + H₂O.", "ωB97M-V": 6.7, "PBE0-D3(BJ)": 6.7, "r²SCAN-D4": 8.2, "LC-ωPBE-D3(BJ)": 6.2}, {"member": "Co", "note": "[Co(HO₂)(H₂O)₅]⁺ + HO₂⁻ ⇌ [Co(HO₂)₂(H₂O)₃] + 2 H₂O.", "ωB97M-V": 9.5, "PBE0-D3(BJ)": 11.5, "r²SCAN-D4": 13.6, "LC-ωPBE-D3(BJ)": 11.5}, {"member": "Ni", "note": "[Ni(HO₂)(H₂O)₅]⁺ + HO₂⁻ ⇌ [Ni(HO₂)₂(H₂O)₄] + H₂O.", "ωB97M-V": 7.5, "PBE0-D3(BJ)": 7.8, "r²SCAN-D4": 9.0, "LC-ωPBE-D3(BJ)": 7.3}, {"member": "Cu", "note": "[Cu(HO₂)(H₂O)₄]⁺ + HO₂⁻ ⇌ [Cu(HO₂)₂(H₂O)₃] + H₂O.", "ωB97M-V": 11.5, "PBE0-D3(BJ)": 12.2, "r²SCAN-D4": 13.7, "LC-ωPBE-D3(BJ)": 11.7}, {"member": "Zn", "note": "[Zn(HO₂)(H₂O)₅]⁺ + HO₂⁻ ⇌ [Zn(HO₂)₂(H₂O)₃] + 2 H₂O.", "ωB97M-V": 9.5, "PBE0-D3(BJ)": 10.5, "r²SCAN-D4": 10.3, "LC-ωPBE-D3(BJ)": 10.4, "CCSD(T)": 11.5}, {"member": "Cd", "note": "[Cd(HO₂)(H₂O)₅]⁺ + HO₂⁻ ⇌ [Cd(HO₂)₂(H₂O)₄] + H₂O. Its record lists a doubt.", "ωB97M-V": 6.7, "PBE0-D3(BJ)": 6.9, "r²SCAN-D4": 8.2, "LC-ωPBE-D3(BJ)": 6.1, "CCSD(T)": 7.5}, {"member": "Pb", "note": "[Pb(HO₂)(H₂O)₄]⁺ + HO₂⁻ ⇌ [Pb(HO₂)(H₂O₂)(OH)] + 3 H₂O.", "ωB97M-V": 11.7, "PBE0-D3(BJ)": 12.8, "r²SCAN-D4": 12.3, "LC-ωPBE-D3(BJ)": 13.1, "CCSD(T)": 13.9}], "agreement": {"margin": 0.5, "all methods": {"on_each_member's_sign": {"agree": 7, "disagree": 0}, "on_each_pair's_order": {"agree": 16, "disagree": 2, "too_close_to_tell": 3}}, "PBE0-D3(BJ) against ωB97M-V": {"on_each_member's_sign": {"agree": 7, "disagree": 0}, "on_each_pair's_order": {"agree": 18, "disagree": 0, "too_close_to_tell": 3}, "mean_difference": 0.757, "mean_absolute_difference_as_percent_of_the_mean_size": 8.4, "mean_absolute_difference_in_changes_between_members_as_percent_of_their_mean_size": 32.0}, "r²SCAN-D4 against ωB97M-V": {"on_each_member's_sign": {"agree": 7, "disagree": 0}, "on_each_pair's_order": {"agree": 16, "disagree": 1, "too_close_to_tell": 4}, "mean_difference": 1.74, "mean_absolute_difference_as_percent_of_the_mean_size": 19.3, "mean_absolute_difference_in_changes_between_members_as_percent_of_their_mean_size": 50.0}, "LC-ωPBE-D3(BJ) against ωB97M-V": {"on_each_member's_sign": {"agree": 7, "disagree": 0}, "on_each_pair's_order": {"agree": 17, "disagree": 0, "too_close_to_tell": 4}, "mean_difference": 0.457, "mean_absolute_difference_as_percent_of_the_mean_size": 9.2, "mean_absolute_difference_in_changes_between_members_as_percent_of_their_mean_size": 47.7}, "CCSD(T) against ωB97M-V": {"on_each_member's_sign": {"agree": 3, "disagree": 0}, "on_each_pair's_order": {"agree": 3, "disagree": 0}, "mean_difference": 1.67, "mean_absolute_difference_as_percent_of_the_mean_size": 17.9, "mean_absolute_difference_in_changes_between_members_as_percent_of_their_mean_size": 28.0}}}, {"quantity": "the product's shortest bond from the centre to that ligand, in Å", "methods_and_checks": ["B3LYP-D4 in C-PCM water, with no outer waters. Each species' form was chosen by ωB97M-V, allowing for outer waters, and so needn't be its lowest without them, or in another method."], "members": [{"member": "Mn", "note": "In [Mn(HO₂)₂(H₂O)₄].", "B3LYP-D4": 2.086}, {"member": "Co", "note": "In [Co(HO₂)₂(H₂O)₃].", "B3LYP-D4": 1.924}, {"member": "Ni", "note": "In [Ni(HO₂)₂(H₂O)₄].", "B3LYP-D4": 2.02}, {"member": "Cu", "note": "In [Cu(HO₂)₂(H₂O)₃].", "B3LYP-D4": 1.948}, {"member": "Zn", "note": "In [Zn(HO₂)₂(H₂O)₃].", "B3LYP-D4": 1.972}, {"member": "Cd", "note": "In [Cd(HO₂)₂(H₂O)₄].", "B3LYP-D4": 2.199}, {"member": "Pb", "note": "In [Pb(HO₂)(H₂O₂)(OH)].", "B3LYP-D4": 2.268}]}]}